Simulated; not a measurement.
{"material": "amorphous Hf₆₂Nb₂₃Sc₁₀Zr₅ oxide", "nominal_atomic_percent": {"Hf": 20.23, "Nb": 7.5, "O": 67.37, "Sc": 3.26, "Zr": 1.63}, "how_its_cells_were_made": "The learned potential PET-MAD-S 1.6 cooled 6 melts of about 99 atoms (starting temperature 4200 to 4400 K) at 92 to 97 K/ps, with its pressure corrected to DFT's, to 45% of their starting temperature, and then to 300 K in a few ps. VASP, in r²SCAN+rVV10 without spin, then relaxed each glass's atoms and volume at 0 K. Springs kept the hot anions from pairing. So fast a quench leaves more disorder than a real glass has, and the composition may really crystallise or unmix.", "cell": "Number 2 of 6. One cell's values scatter about the glass's.", "atoms_in_the_cell": {"Hf": 20, "Nb": 8, "O": 68, "Sc": 4, "Zr": 1}, "structure": {"method": "A learned potential's quench, last relaxed in r²SCAN+rVV10 by our DFT code.", "cubic_cell_side_angstrom": 10.888, "positions_angstrom": {"Hf": [[7.46, 5.4, 2.08], [9.25, 2.11, 7.16], [8.94, 9.87, 6.38], [1.51, 5.6, 4.34], [9.88, 10.79, 3.02], [2.3, 0.27, 2.05], [0.91, 1.72, 4.83], [6.86, 2.2, 1.69], [4.73, 5.92, 3.99], [1.14, 9.24, 5.22], [4.27, 1.62, 4.34], [1.24, 0.35, 7.84], [4.85, 0.41, 7.43], [7.78, 0.34, 9.36], [0.1, 1.16, 10.63], [10.35, 6.17, 10.51], [10.18, 9.21, 9.48], [5.72, 9.55, 3.94], [2.57, 5.53, 9.55], [9.34, 7.58, 4.15]], "Nb": [[4.93, 4.37, 0.31], [0.86, 4.17, 7.21], [7.85, 8.35, 1.14], [7.75, 4.65, 5.64], [10.19, 3.66, 2.16], [3.25, 1.7, 10.03], [4.01, 7.55, 6.78], [2.83, 7.57, 1.24]], "O": [[9.51, 5.48, 1.42], [0.47, 7.37, 4.09], [5.98, 2.21, 3.58], [4.73, 9.24, 7.01], [3.8, 5.92, 0.26], [2.04, 0.16, 5.94], [1.46, 6.74, 0.04], [7.7, 0.68, 6.99], [4.12, 2.19, 6.25], [2.47, 1.89, 3.52], [1.02, 3.76, 5.22], [2.51, 7.79, 5.68], [4.29, 8.41, 0.57], [5.4, 4.75, 9.27], [2.04, 9.12, 1.8], [9.72, 4.1, 7.34], [7.67, 7.14, 3.03], [5.01, 7.86, 4.53], [4.84, 2.66, 1.12], [1.9, 1.75, 0.71], [4.86, 5.93, 6.29], [0.77, 4.7, 2.72], [0.95, 10.28, 9.71], [5.49, 0.28, 5.34], [2.69, 4.38, 7.74], [8.98, 7.82, 6.14], [6.8, 0.89, 0.27], [0.56, 2.16, 6.89], [8.13, 2.4, 8.97], [8.28, 3.54, 2.55], [10.09, 0.78, 8.46], [10.09, 9.43, 4.65], [3.22, 3.71, 10.33], [9.79, 0.8, 5.46], [3.03, 6.67, 2.92], [8.1, 0.88, 2.86], [0.65, 4.92, 9.16], [7.17, 6.71, 0.58], [6.61, 3.57, 7.06], [3.76, 0.26, 0.33], [8.85, 5.55, 9.41], [4.1, 10.72, 3.24], [7.66, 5.74, 7.2], [1.03, 10.69, 3.75], [0.64, 5.85, 6.43], [6.94, 3.96, 0.35], [9.2, 5.56, 4.8], [6.36, 9.41, 2.05], [4.68, 2.19, 8.79], [3.33, 4.73, 4.58], [3.27, 7.05, 8.41], [9.62, 8.0, 0.14], [5.39, 5.19, 2.11], [1.49, 1.96, 9.21], [8.37, 2.87, 5.36], [7.56, 9.85, 4.8], [0.2, 9.57, 7.04], [8.57, 9.5, 8.34], [6.57, 5.03, 4.26], [9.31, 10.81, 10.66], [10.55, 2.13, 3.26], [10.25, 2.94, 0.48], [3.16, 0.24, 8.48], [10.63, 7.39, 8.79], [0.23, 0.16, 1.49], [9.21, 8.99, 2.43], [7.25, 9.24, 10.53], [5.86, 10.69, 9.0]], "Sc": [[9.61, 6.36, 7.42], [5.45, 10.04, 0.17], [4.64, 3.81, 7.36], [7.42, 1.16, 4.79]], "Zr": [[7.38, 4.31, 8.92]]}}, "density": {"method": "The volume that VASP's r²SCAN+rVV10 gave after the learned potential's quench.", "known_error": "It was 4% from the measured density (root mean square) in 45 oxide glasses and dense films.", "g_per_cm3": 7.3}, "thermal_conductivity": {"method": "Calculated by the harmonic theory of Allen and Feldman, in r²SCAN+rVV10 without spin, by our plane-wave PAW DFT code. That relaxed the cell's atoms again at its volume, to 0.003 eV/Å, and found its force constants by perturbation theory, at 500 eV and Γ. They were interpolated to 4×4×4 wavevectors, with the long-ranged forces of the Born charges. A mode's diffusivity sums its couplings to the others by the heat flux, and we gave that sum's delta function a Gaussian's standard deviation of 1.1 meV, which is four spacings of the lower half of the modes. The modes have Bose–Einstein statistics, and the structure is frozen at every temperature. Anharmonicity, the long free paths of sound waves, any electrons' heat and a film's interfaces are left out.", "known_error": "It usually reads low, and it failed its check on films. For about 55 bulk oxide glasses at room temperature, it gave a median 0.8 of the measured value, and 0.65 to 1.1 for eight in ten. About a quarter of those were measured as diffusivities, which we multiplied by our own heat capacities. For 19 oxide and nitride films the median was 0.8 too, but that range was 0.5 to 1.6, and it predicted the changes between one laboratory's films no better than assuming none. In–Zn and In–Ga–Zn oxides read 0.45 to 0.75, and no oxide of Hf or Zr could be checked. Other temperatures are nearly unchecked, and the cold values can be much lower still, as Si₃N₄'s was at 100 K.", "at_300_k_w_per_m_k": 0.807, "along_x_y_and_z_at_300_k_w_per_m_k": [0.81, 0.804, 0.805], "by_temperature_w_per_m_k": {"100 K": 0.376, "150 K": 0.531, "200 K": 0.651, "250 K": 0.741, "300 K": 0.807, "400 K": 0.89, "500 K": 0.937, "600 K": 0.965}}, "dielectric_response": {"method": "Perturbation theory in r²SCAN+rVV10 by our DFT code, on a shifted 2×2×2 mesh, with the ions' part from the harmonic modes at Γ. One soft mode can dominate that part in a cell.", "known_error": "These weren't themselves checked against measurements. In 356 oxide cells both constants were a median 2% above those of a method in VASP, whose static constant erred by about 25% against measured oxides. That one was 1.6 to 1.8 times too high for five of nine films with much La or Zr, and only 0.4 to 0.6 of the four highest measured constants, those of Nb₂O₅, SrTa₂O₆, LaLuO₃ and a bismuth borate.", "electronic_dielectric_constant": 4.42, "static_dielectric_constant": 17.7, "mean_born_charges_e": {"Hf": 5.03, "Nb": 5.66, "O": -2.46, "Sc": 4.02, "Zr": 5.03}}, "run_times": ["r²SCAN+rVV10 relaxation, perturbation theory with a field and Allen–Feldman sums in our DFT code (101 atoms): 817 s on 16 vCPUs (AMD EPYC)."]}